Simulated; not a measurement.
{"formula": "MnHfCl6", "space_group": "R-3", "property": "altermagnetism and spin splitting", "method": {"name": "r²SCAN+U+rVV10 (U = 1.7 eV on Mn)", "program": "dft", "known_error": "Its classing of a given order agreed with a second analysis for all 137 antiferromagnets in our tests, so it is as sure as the calculated order and structure."}, "notes": ["The values leave out spin–orbit coupling.", "The remaining notes are on the crystal's structure and ground state.", "In our tests on five chlorides and bromides, the gap in r²SCAN with a U was up to 1.5 eV too narrow.", "r²SCAN+U+rVV10 can choose the wrong magnetic order, or give one to a crystal that really has none."], "caution": "The crystal's structure or ground state is in some doubt; see the notes after the results.", "structure": {"cell": {"a": 6.195, "c": 17.097}, "sites": [["Mn", "3a", 0, 0, 0], ["Hf", "3b", 0, 0, 0.5], ["Cl", "18f", 0.0083, 0.3429, 0.2489]], "relaxed_in": "r²SCAN+U+rVV10 (U = 1.7 eV on Mn)", "starting_structure": "a calculated one from the Alexandria database"}, "values": {"is_altermagnet": false, "largest_spin_moment_within_a_sphere_μB": 4.49}, "ground_state": {"method": "r²SCAN+U+rVV10", "program": "dft", "energy_above_hull_meV_per_atom": 28, "magnetic_order": "antiferromagnetic"}, "notes_on_the_results": {"notes": ["In the calculated order, spins are parallel out to 6.19 Å, and opposed in all of the Mn–Mn pairs at 6.73 Å and in all at 9.15 Å. The real crystal's pattern can be another.", "It isn't an altermagnet, since a translation takes one spin's atoms to the other's, which makes the two spins' bands the same at every k-point. None of the orders that were searched is one.", "The remaining notes are on the crystal's structure and ground state.", "The crystal lies 28 meV per atom above another structure of this formula, one built by analogy with a form of FeHfCl₆, in space group P-31c."]}}